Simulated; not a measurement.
{"formula": "BiIn3Te2", "space_group": "I4/mmm", "property": "plasma frequency and Fermi velocity", "method": {"name": "r²SCAN+rVV10", "program": "The DFT code and BoltzTraP2 26.3.1", "known_error": "In our tests on 28 metals, its plasma frequencies missed the measured ones by 13% in the median and were mostly too high, most of all in the magnets Fe and FeSn, at 1.7 and 2.6 times the measured."}, "notes": ["BoltzTraP2 interpolated the bands from 264 irreducible k-points. The sums over the Fermi surface are at 300 K, without spin–orbit coupling. The plasma frequency is Drude's, unscreened. All electrons are taken to have one mean free path λ, which isn't calculated. Correlations that make electrons heavier are left out."], "values": {"plasma_frequency_eV": 5.82, "rms_fermi_velocity_1e5_m_per_s": 10.8, "resistivity_times_mean_free_path_1e-16_ohm_m2": 16.1, "lowest_plasma_frequency_eV": 4.53, "highest_plasma_frequency_eV": 6.37, "resistivity_times_mean_free_path_along_best_axis_1e-16_ohm_m2": 13.2, "resistivity_times_mean_free_path_along_worst_axis_1e-16_ohm_m2": 28.5}, "structure": {"cell": {"a": 4.398, "c": 18.487}, "sites": [["Bi", "2a", 0, 0, 0], ["In", "2b", 0, 0, 0.5], ["In", "4e", 0, 0, 0.1661], ["Te", "4e", 0, 0, 0.3294]], "relaxed_in": "r²SCAN+rVV10", "starting_structure": "a calculated one from the Alexandria database"}, "ground_state": {"method": "r²SCAN+rVV10", "program": "dft", "energy_above_hull_meV_per_atom": 30, "magnetic_order": "none"}, "notes_on_the_results": {"notes": ["The plasma frequency is 6.37 eV in the ab plane and 4.53 along c, with a root mean square of 5.82.", "The resistivity times λ is 13.2 × 10⁻¹⁶ Ω m² in the ab plane and 28.5 along c, with a harmonic mean of 16.1."]}, "run_times": {"this_property": ["r²SCAN+rVV10 single point with band energies, 2 runs (6 atoms, 243 k-points): 12 s (bands at 60 k-points) and 16 s (bands at 108 k-points) on 4 vCPUs (AMD EPYC).", "r²SCAN+rVV10 single point with band energies, 3 runs (6 atoms, 243 k-points): from 10 s (bands at 264 k-points) to 14 s (bands at 320 k-points) on 16 vCPUs (AMD EPYC), summing to 35 s.", "BoltzTraP2, band interpolation and Boltzmann transport, 3 runs (6 atoms, 4 bands): from 12 s (60 irreducible k-points) to 14 s (264 irreducible k-points) on 4 vCPUs (AMD EPYC), summing to 38 s.", "Together these used 14 vCPU-minutes."]}}